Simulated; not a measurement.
{"formula": "In2BiP", "space_group": "I-42d", "property": "electron–phonon coupling and superconductivity", "method": {"name": "An attempt at harmonic phonons and their coupling to the electrons by linear response in PBEsol, with spin–orbit coupling", "program": "dft", "known_error": "In our tests on 11 heavy superconductors it gave 0.4 to 3.4 times the measured transition temperatures, and typically 0.8 times."}, "notes": ["It's in PBEsol since we don't run r²SCAN's linear response with spin–orbit coupling."], "caution": "Some of these results are doubtful; see the notes after them.", "values": {"electron_phonon_coupling_lambda": null, "superconducting_temperature_K": null}, "structure": {"cell": {"a": 6.316, "c": 12.427}, "sites": [["In", "8d", 0.2927, 0.25, 0.125], ["Bi", "4a", 0, 0, 0], ["P", "4b", 0, 0, 0.5]], "relaxed_in": "r²SCAN+rVV10", "starting_structure": "a calculated one from the Alexandria database"}, "ground_state": {"method": "r²SCAN+rVV10", "program": "dft", "energy_above_hull_meV_per_atom": 37, "magnetic_order": "none"}, "notes_on_the_results": {"notes": ["No value is given. On its mesh of k-points, and without spin–orbit coupling, PBEsol gives it a gap of about 0.2 eV, so the linear response wasn't started. The crystal may be a semiconductor, or a semimetal whose small pockets that mesh misses.", "The run wasn't on the structure given, but on the one to which it relaxes again in PBEsol without dispersion forces or spin–orbit coupling.", "The remaining notes are on the crystal's structure and ground state.", "The ground state's bands, in r²SCAN+rVV10, touch or overlap only slightly, and that functional can close a real gap."]}, "run_times": {"this_property": ["PBEsol single point, 2 runs (8 atoms): 4 s (36 k-points) and 9 s (147 k-points) on 4 vCPUs.", "PBEsol relaxation (8 atoms, 75 k-points, 4 steps): 7 s on 4 vCPUs (AMD EPYC).", "Together these used 80 vCPU-seconds."]}}